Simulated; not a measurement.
{"formula": "KMo6S8", "space_group": "R-3", "property": "orbital make-up of the electronic states", "method": {"name": "r²SCAN, with Löwdin's projections of the states", "program": "our DFT code", "known_error": "In our tests on 61 crystals, our DFT code and VASP agreed within 0.05 eV on a centre and 1 point on a share nine times in ten, but another choice of orbitals often changes a share by 10 to 60% of itself, and typically moves a centre by 0.1 eV, or by 0.3 for an early metal's d and 0.7 for a metal's p."}, "notes": ["Our DFT code projects the states on free atoms' orbitals, made orthogonal by Löwdin's method, and our own script averages over energy, so counts and shares are approximate.", "A shell's centre is the mean energy of the middle 80% of its filled states, over all its element's atoms, and its marks are the means around their 10% and 90% points. Its count includes its share of the bonds, so a formally empty shell has one too.", "Energies are from the Fermi level, and states are counted down to −17 eV. A shell may have gaps between its marks, so its centre is a mean and needn't be a level. Weight in a distant band can pull a mark far out, and the centre too.", "Densities of states are of both spins, and are converged to about 5%, except beside narrow peaks and in dips. Those at the Fermi level are averaged over about 0.1 eV, so beside a steep edge they take in its tail.", "The empty d shell of K isn't projected on, though those of Ca, Sr and Ba are. So the other atoms' figures take in part of that weight, and can read up to about a fifth higher than they would beside one of those three.", "The rest of the states lies in shells that aren't named, such as most elements' outer s, or in no orbital, as between the atoms. Most metals' empty p shells aren't projected on, so their neighbours' counts and shares take in part of that weight."], "caution": "The crystal's structure or ground state is in some doubt; see the notes after the results.", "values": {"filled_shells": {"K 3p": {"electrons_per_atom": 6.0, "centre_eV": -13.52, "lower_mark_eV": -13.9, "upper_mark_eV": -12.9}, "Mo 4d": {"electrons_per_atom": 5.1, "centre_eV": -2.66, "lower_mark_eV": -6.9, "upper_mark_eV": -0.4}, "S 3p": {"electrons_per_atom": 4.5, "centre_eV": -3.58, "lower_mark_eV": -5.5, "upper_mark_eV": -1.3}}, "states_at_the_fermi_level_per_eV_per_atom": 0.52, "mean_states_per_eV_per_atom_in_ranges_from_the_fermi_level": {"−1.5 to 0 eV": 0.69, "−0.3 to 0 eV": 0.7, "0 to 0.3 eV": 0.5, "0 to 1.5 eV": 0.13}, "shares_at_the_fermi_level_percent": {"Mo 4d": 66, "S 3p": 29, "the rest": 4}, "states_at_the_fermi_level_per_eV_per_atom_of_its_element": {"Mo 4d": 0.87, "S 3p": 0.29}}, "structure": {"cell": {"a": 9.356, "c": 11.699}, "sites": [["K", "3a", 0, 0, 0], ["Mo", "18f", 0.009, 0.1679, 0.4042], ["S", "6c", 0, 0, 0.2478], ["S", "18f", 0.0203, 0.3141, 0.5832]], "relaxed_in": "r²SCAN", "starting_structure": "a calculated one from the Materials Project"}, "ground_state": {"method": "r²SCAN", "program": "our DFT code", "energy_above_hull_meV_per_atom": 29, "magnetic_order": "ferromagnetic", "kind_of_order_is_decided_in_this_method": false}, "notes_on_the_results": {"notes": ["Within 1.5 eV of the Fermi level the density of states, per eV and atom and averaged over about 0.1 eV, is highest (0.87) at −0.80 eV. It stays above half of that from −1.38 to +0.33 eV. Within 1.5 eV of the Fermi level it is lowest (0.000) at +1.15 eV.", "The remaining notes are on the crystal's structure and ground state.", "The magnetic order is undecided, since a rougher run with opposed spins, which are slight within the atomic spheres, ended near or below parallel spins and wasn't followed up. DFT often gives a metal weak moments that the real one lacks, so this one's may not be real."]}, "run_times": {"this_property": ["Our DFT code, r²SCAN single point with density of states (15 atoms, 6×6×6 k-mesh, 10×10×10 k-mesh for the density of states, spin-polarised): 96 s on 16 vCPUs (AMD EPYC)."]}}